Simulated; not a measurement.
{"formula": "Rh5Sn2Ge", "space_group": "Pbam", "property": "Mössbauer parameters", "of": {"nucleus": "119Sn"}, "method": {"name": "r²SCAN", "program": "dft", "known_error": "In our tests its isomer shifts missed 27 measured ones by 0.12 mm/s on average, and its splittings were typically a quarter off, and too large for tin(II)."}, "notes": ["The parameters are for atoms at rest. Velocities are for the γ ray of 23.87 keV. The splitting has the sign of eQVzz, for the excited level's tabulated quadrupole moment Q of −132 mb (Stone, IAEA, INDC(NDS)-0833, 2021).", "The isomer shift is against CaSnO₃ or SnO₂, from the density at the nucleus by a straight line that is fitted to the measured shifts of 27 sites. How well it ranks similar crystals hasn't been tested.", "Spin–orbit coupling is left out, which can move the gradients at and beside Sn. In our tests it moved some heavy elements' by next to nothing, and Bi's in Bi₂Se₃ by over half."], "structure": {"cell": {"a": 5.579, "b": 10.625, "c": 4.13}, "sites": [["Rh", "2a", 0, 0, 0], ["Rh", "4g", 0.107, 0.2729, 0], ["Rh", "4h", 0.1707, 0.5991, 0.5], ["Sn", "4h", 0.1366, 0.8526, 0.5], ["Ge", "2c", 0, 0.5, 0]], "relaxed_in": "r²SCAN", "starting_structure": "a calculated one from the Alexandria database"}, "values": {"sites": {"Sn": {"isomer_shift_mm_per_s": 1.38, "quadrupole_splitting_mm_per_s": -0.93, "Vzz_1e21_V_per_m2": 11.1, "asymmetry": 0.29, "Vzz_axis": "at 54° to its shortest bond (to Rh)"}}}, "ground_state": {"method": "r²SCAN", "program": "dft", "energy_above_hull_meV_per_atom": 0, "magnetic_order": "none"}, "notes_on_the_results": {"notes": ["By Löwdin's projections, Sn's valence shell holds 1.28 s and 2.57 p electrons, of which the p orbital along the axis of Vzz holds 0.80 electrons, and the two across it 0.89 each on average. These counts move charge from anions to cations, so they compare only between sites with like neighbours, and to about 0.03 electron. In our tests an imbalance of under 0.2 electron followed the gradient poorly. In a few test crystals an s electron was worth about +3.6 mm/s of shift, and a p electron −0.4."]}, "run_times": {"this_property": ["r²SCAN single point with electric field gradients, 2 runs (16 atoms): 15 s (378 k-points) and 20 s (780 k-points) on 16 vCPUs (AMD EPYC).", "r²SCAN single point (16 atoms, 378 k-points): 27 s on 16 vCPUs (Intel Xeon).", "Together these used 17 vCPU-minutes."]}}